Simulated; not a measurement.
{"material": "amorphous Ba₂Y₂O₅ on InP", "family": "amorphous insulators on silicon, germanium and other cubic channels", "design": {"channel": "InP", "host": "Y", "guest": "Ba", "share": 0.5, "nitrogen": 0}, "what": "one cell of amorphous Ba₂Y₂O₅", "formula": "Ba20Y20O50", "method": "Quenched from the melt with the learned potential PET-MAD, which also gave the vibrations, and relaxed with its cell in r²SCAN (our DFT code). The gap with vibrations is from one snapshot, so its difference from the gap at rest is noisy. A gap is at Γ. It passes over one filled level for every 20 anions, and up to as many empty ones that are spread over fewer than ten atoms. The optical permittivity is from r²SCAN in VASP.", "check_against_measurements": {"summary": "This method failed its check, against internal photoemission from one group on 12 channels and photoemission from seven groups on silicon. Between channels, a change in the insulator's conduction edge over the channel's valence edge was 0.68 eV off (root mean square), where 0.5 was allowed and predicting no change gives 0.70. A change of insulator was 0.69 eV off for electrons, against 0.64, and 0.87 for holes, against 0.92. Without silica, both were about twice as far off as predicting no change. Against internal photoemission, the conduction edges of insulators other than silica lay 0.5 eV too low on silicon, on average, and 0.5 eV too high on germanium. Barriers for holes were 0.7 eV too high on average, and Al₂O₃'s and HfO₂'s on silicon 0.9 to 2.3 eV too high. Nine of the alloy channels weren't compared, SiGe among them. The channel's gap, which the barrier for electrons subtracts, is unchecked, as are the density, the permittivity and the bonds.", "properties": {}}, "caveats": ["By our own rule, a cell is partly crystallised if its cations' strongest Bragg peak is over half a perfect crystal's. Glassy ones have 0.15 to 0.4 of it, and some lie between.", "The hybrid's gaps of these glasses can miss those of real films by about 2 eV either way. Silica's is 9.9 eV against a measured 8.9 (Afanas'ev and Stesmans, 2000)."], "quench_ps": 13.8, "partly_crystallised": false, "density_g_cm3": 4.932, "optical_permittivity_zz": 3.569, "gap_ev": {"r2scan": 2.657, "hse06": 3.559, "dielectric_dependent_pbe0": 4.534, "dielectric_dependent_pbe0_with_vibrations": 4.388}, "cations": {"Ba": {"anions_around": 5.1, "median_bond_angstrom": 2.675}, "Y": {"anions_around": 5.5, "median_bond_angstrom": 2.263}}, "largest_force_left_ev_angstrom": 0.057, "structure_from_learned_potential": {"lattice_angstrom": [[12.199, 0.0, 0.0], [0.0, 12.199, 0.0], [0.0, 0.0, 12.199]], "sites_fractional": [["O", 0.1598, 0.9127, 0.7115], ["O", 0.516, 0.9587, 0.1123], ["Y", 0.7177, 0.6855, 0.3549], ["Ba", 0.7763, 0.3524, 0.024], ["O", 0.8699, 0.3183, 0.388], ["Ba", 0.085, 0.2598, 0.4426], ["Ba", 0.1781, 0.9744, 0.178], ["Ba", 0.6331, 0.1167, 0.0337], ["O", 0.2263, 0.2182, 0.2766], ["Y", 0.6676, 0.8633, 0.1359], ["O", 0.7976, 0.1105, 0.6773], ["Y", 0.8968, 0.5543, 0.8346], ["O", 0.6578, 0.7651, 0.6087], ["Ba", 0.9224, 0.4858, 0.2738], ["Y", 0.4467, 0.5559, 0.0352], ["Y", 0.8854, 0.9026, 0.2954], ["O", 0.8657, 0.5528, 0.0171], ["O", 0.5488, 0.6611, 0.4026], ["O", 0.2558, 0.3571, 0.5679], ["Ba", 0.9896, 0.014, 0.5999], ["Ba", 0.5888, 0.1555, 0.7139], ["O", 0.9152, 0.8427, 0.6865], ["O", 0.8406, 0.8031, 0.4437], ["O", 0.8652, 0.046, 0.4044], ["O", 0.3407, 0.5463, 0.1786], ["Y", 0.3456, 0.6165, 0.7861], ["O", 0.6519, 0.8849, 0.3189], ["O", 0.3654, 0.4655, 0.8899], ["O", 0.7534, 0.6275, 0.7636], ["Ba", 0.5989, 0.447, 0.7886], ["O", 0.5631, 0.2502, 0.8884], ["O", 0.0019, 0.0963, 0.2152], ["O", 0.8321, 0.1555, 0.9334], ["O", 0.0382, 0.8418, 0.2329], ["Y", 0.1567, 0.0219, 0.8708], ["Y", 0.8333, 0.6976, 0.5984], ["O", 0.1242, 0.4388, 0.341], ["O", 0.4281, 0.4205, 0.3639], ["O", 0.4179, 0.8798, 0.5335], ["Y", 0.0696, 0.7555, 0.7526], ["Y", 0.3958, 0.83, 0.0637], ["O", 0.4697, 0.7404, 0.7614], ["O", 0.8076, 0.9811, 0.1296], ["Y", 0.2798, 0.3935, 0.2677], ["Ba", 0.7101, 0.9522, 0.5207], ["Y", 0.8959, 0.224, 0.7695], ["O", 0.83, 0.3894, 0.8095], ["O", 0.6078, 0.9494, 0.7834], ["Y", 0.7103, 0.62, 0.077], ["Ba", 0.9511, 0.7665, 0.0529], ["Y", 0.8493, 0.1817, 0.2788], ["O", 0.7944, 0.7465, 0.1997], ["Ba", 0.173, 0.5619, 0.0373], ["Ba", 0.3629, 0.2554, 0.9595], ["Ba", 0.3857, 0.9366, 0.7539], ["O", 0.9346, 0.3044, 0.1538], ["O", 0.2788, 0.9314, 0.9795], ["Ba", 0.6293, 0.3776, 0.3304], ["O", 0.0043, 0.9361, 0.9464], ["Ba", 0.8116, 0.393, 0.5696], ["Y", 0.4238, 0.4086, 0.5395], ["Y", 0.4058, 0.6603, 0.2999], ["Y", 0.944, 0.072, 0.0437], ["Ba", 0.2274, 0.8263, 0.5039], ["Ba", 0.1441, 0.5374, 0.5387], ["Ba", 0.1759, 0.2909, 0.7425], ["O", 0.1195, 0.1339, 0.0151], ["O", 0.3437, 0.8263, 0.2395], ["O", 0.9778, 0.6111, 0.6715], ["Ba", 0.8163, 0.9555, 0.835], ["O", 0.5333, 0.7027, 0.1219], ["Y", 0.637, 0.7695, 0.7958], ["O", 0.6085, 0.5024, 0.9906], ["O", 0.4473, 0.5465, 0.6484], ["O", 0.046, 0.6557, 0.8961], ["O", 0.3168, 0.6598, 0.453], ["Ba", 0.471, 0.9681, 0.3269], ["O", 0.2975, 0.1334, 0.8089], ["O", 0.7146, 0.7845, 0.9692], ["O", 0.3435, 0.6822, 0.9631], ["O", 0.8074, 0.5706, 0.4661], ["Y", 0.4888, 0.7101, 0.5632], ["O", 0.0406, 0.1243, 0.7729], ["O", 0.219, 0.3706, 0.0893], ["Y", 0.1038, 0.2477, 0.1468], ["O", 0.9968, 0.3052, 0.6308], ["O", 0.2157, 0.6775, 0.6825], ["O", 0.5764, 0.3275, 0.5832], ["O", 0.6915, 0.2248, 0.2007], ["O", 0.714, 0.5344, 0.2352]]}, "structure_after_r2scan": {"lattice_angstrom": [[12.069, -0.066, -0.03], [-0.066, 12.317, -0.038], [-0.03, -0.038, 12.061]], "sites_fractional": [["O", 0.1518, 0.9162, 0.7279], ["O", 0.5135, 0.9629, 0.114], ["Y", 0.7201, 0.6916, 0.3462], ["Ba", 0.7641, 0.3636, 0.0237], ["O", 0.8801, 0.3191, 0.3879], ["Ba", 0.0869, 0.2501, 0.4411], ["Ba", 0.1866, 0.0031, 0.1924], ["Ba", 0.6234, 0.1326, 0.0568], ["O", 0.2352, 0.2121, 0.2732], ["Y", 0.6702, 0.8734, 0.1366], ["O", 0.7952, 0.1033, 0.6828], ["Y", 0.9048, 0.558, 0.8324], ["O", 0.6523, 0.7477, 0.5977], ["Ba", 0.9222, 0.4824, 0.2686], ["Y", 0.459, 0.5663, 0.0259], ["Y", 0.8917, 0.9123, 0.3046], ["O", 0.8826, 0.5633, 0.017], ["O", 0.5548, 0.6335, 0.3969], ["O", 0.247, 0.3439, 0.5726], ["Ba", 0.9851, 0.0179, 0.6075], ["Ba", 0.5929, 0.1513, 0.7381], ["O", 0.9126, 0.8368, 0.683], ["O", 0.8406, 0.8034, 0.4421], ["O", 0.8532, 0.0486, 0.4147], ["O", 0.3647, 0.5326, 0.1749], ["Y", 0.3403, 0.6171, 0.7789], ["O", 0.639, 0.8661, 0.3191], ["O", 0.3521, 0.4719, 0.8924], ["O", 0.7601, 0.6308, 0.7637], ["Ba", 0.6064, 0.4532, 0.7778], ["O", 0.5635, 0.2694, 0.9057], ["O", 0.0015, 0.1031, 0.2327], ["O", 0.8103, 0.1534, 0.9372], ["O", 0.0587, 0.8557, 0.2758], ["Y", 0.1525, 0.0203, 0.8863], ["Y", 0.8326, 0.6922, 0.592], ["O", 0.1256, 0.4241, 0.328], ["O", 0.4309, 0.3868, 0.3768], ["O", 0.4118, 0.8671, 0.5117], ["Y", 0.0735, 0.7534, 0.7368], ["Y", 0.3921, 0.836, 0.0633], ["O", 0.4634, 0.7365, 0.7438], ["O", 0.7935, 0.0116, 0.1547], ["Y", 0.2909, 0.3873, 0.267], ["Ba", 0.701, 0.9435, 0.533], ["Y", 0.8863, 0.2187, 0.7793], ["O", 0.8359, 0.3923, 0.8106], ["O", 0.6089, 0.9395, 0.7556], ["Y", 0.7281, 0.6396, 0.0635], ["Ba", 0.9986, 0.7696, 0.0703], ["Y", 0.8368, 0.1802, 0.2863], ["O", 0.8103, 0.7657, 0.192], ["Ba", 0.1866, 0.5503, 0.0239], ["Ba", 0.3588, 0.2627, 0.961], ["Ba", 0.3682, 0.9256, 0.7169], ["O", 0.921, 0.2867, 0.1397], ["O", 0.2559, 0.9275, 0.0061], ["Ba", 0.6339, 0.4081, 0.3431], ["O", 0.993, 0.9435, 0.9774], ["Ba", 0.8263, 0.3921, 0.5716], ["Y", 0.4208, 0.3841, 0.5502], ["Y", 0.4236, 0.6638, 0.2821], ["Y", 0.9344, 0.0909, 0.0548], ["Ba", 0.214, 0.81, 0.4338], ["Ba", 0.1574, 0.5311, 0.5297], ["Ba", 0.1663, 0.2813, 0.7512], ["O", 0.1171, 0.1425, 0.0261], ["O", 0.3417, 0.825, 0.2408], ["O", 0.9798, 0.6022, 0.661], ["Ba", 0.8202, 0.9476, 0.8436], ["O", 0.5341, 0.7095, 0.1243], ["Y", 0.6316, 0.7678, 0.784], ["O", 0.6206, 0.5288, 0.9714], ["O", 0.4339, 0.5363, 0.6407], ["O", 0.0599, 0.6607, 0.8867], ["O", 0.3154, 0.6451, 0.4264], ["Ba", 0.4718, 0.9705, 0.3313], ["O", 0.2937, 0.1251, 0.8138], ["O", 0.706, 0.7995, 0.9642], ["O", 0.3508, 0.6893, 0.9575], ["O", 0.8082, 0.567, 0.4544], ["Y", 0.4769, 0.6966, 0.5495], ["O", 0.0255, 0.1171, 0.797], ["O", 0.2195, 0.3677, 0.0894], ["Y", 0.0987, 0.2569, 0.1569], ["O", 0.9948, 0.2824, 0.6338], ["O", 0.2221, 0.6845, 0.6644], ["O", 0.5778, 0.3185, 0.6047], ["O", 0.68, 0.2443, 0.2179], ["O", 0.7216, 0.5487, 0.2185]]}, "run_times": ["r²SCAN and HSE06 on the channel's crystal in our DFT code (8 atoms): 28 s on 16 vCPUs (AMD EPYC).", "melt, quench and vibrations of the glass with PET-MAD, 6 runs (90 atoms): 1,698 to 1,797 s each on 4 vCPUs (AMD EPYC).", "r²SCAN relaxation of the glass in our DFT code, 6 runs (90 atoms): 256 to 792 s each on 16 vCPUs (AMD EPYC, Intel Xeon).", "levels of the glass in our DFT code, once with HSE06 and twice with dielectric-dependent PBE0, 6 runs (90 atoms): 210 to 489 s each on 16 vCPUs (AMD EPYC).", "melt and quench of the insulator on the channel with PET-MAD, 10 runs (226 atoms): 480 to 1,167 s each on 16 vCPUs (AMD EPYC, Intel Xeon).", "r²SCAN relaxation of the stack in our DFT code, 10 runs (226 atoms): 223 to 738 s each on 16 vCPUs (AMD EPYC, Intel Xeon)."]}